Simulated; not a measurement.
{"formula": "MgGaF5", "space_group": "P2_12_12_1", "property": "lattice thermal conductivity", "of": {"temperature_K": 600}, "method": {"name": "the phonons' Boltzmann equation with three-phonon, four-phonon and isotope scattering, and wave-like tunnelling between branches, on forces from r²SCAN", "program": "The DFT code, phono3py 4.13 and FourPhonon 1.3, with our own scripts for the force constants", "known_error": "In our test of r²SCAN near 300 K on 7 crystals with such strongly damped phonons, it was typically a factor of 1.4 from the measured value, and mostly too low."}, "notes": ["The crystal is taken as perfectly ordered, and any mixing of its elements on one kind of site, as in a solid solution, would usually lower the conductivity, and greatly if their masses differ widely.", "The conductivity is a mean over directions, for the perfect lattice as it is at 0 K, whether or not that survives to this temperature.", "The force constants were fitted to the forces in 70 randomly displaced supercells, with Born charges found by perturbation theory with r²SCAN.", "The strongest bonds set the cubic forces' share, which says little of a loosely held atom.", "The carriers' medians are weighted by the heat that each mode carries, and that of the free path needn't be the product of the other two. These medians follow whichever modes still carry the heat, so more scattering can raise them.", "Branches are counted from the lowest at each wavevector.", "The phonons' mesh has 189 wavevectors, and a listed mode's share of the heat is that of all its equivalent wavevectors together. The modes nearest Γ also stand for the longer waves that the mesh misses, so their shares, and those of the lowest frequencies, depend on the mesh.", "Tunnelling between branches is in the conductivity, and is left out of the shares of the heat and of the medians.", "An element's sites are numbered in the order in which the structure lists them.", "Wavevectors q are in the reciprocal axes of the conventional cell.", "The remaining notes are on the crystal's structure and ground state.", "The gap of a halide in r²SCAN is typically 25 to 35% too narrow, by our tests."], "caution": "Some of these results are doubtful; see the notes after them.", "values": {"conductivity_W_per_m_K": 2.3, "conductivity_by_axis_W_per_m_K": {"a": 2.5, "b": 2.7, "c": 1.7}, "isotopically_pure_conductivity_W_per_m_K": 2.3, "conductivity_in_100_nm_grains_W_per_m_K": 2.1, "conductivity_by_axis_within_one_100_nm_grain_W_per_m_K": {"a": 2.3, "b": 2.4, "c": 1.6}, "frequency_below_which_heat_is_carried_in_100_nm_grains_cm-1": {"50%": 66, "90%": 189}, "percent_of_heat_by_the_lowest_three_branches_in_100_nm_grains": 62, "lattice_thermal_diffusivity_mm2_per_s": 0.66, "isochoric_heat_capacity_MJ_per_m3_K": 3.49, "heat_carriers": {"median_free_path_nm": 10, "median_speed_km_per_s": 2.9, "median_lifetime_ps": 2.7, "percent_of_heat_capacity_that_carries_half_the_heat": 0.68}, "frequency_below_which_heat_is_carried_cm-1": {"50%": 63, "90%": 153}, "percent_of_heat_by_frequency_cm-1": {"0 to 50": 39, "50 to 100": 44, "100 to 150": 7, "150 to 200": 2, "200 to 250": 2, "250 to 300": 2, "over 300": 5}, "percent_of_heat_by_branch": {"1": 26, "2": 24, "3": 16, "4": 8, "5": 10, "6": 1, "7 to 84": 15}, "modes_that_carry_the_most_heat": [{"branch": 3, "at": "q = (1/9, 0, 0)", "equivalent_wavevectors": 2, "frequency_cm-1": 41, "speed_km_per_s": 5.1, "lifetime_ps": 8.9, "percent_of_heat": 3.5}, {"branch": 3, "at": "q = (0, 1/7, 0)", "equivalent_wavevectors": 2, "frequency_cm-1": 49, "speed_km_per_s": 5.4, "lifetime_ps": 6.2, "percent_of_heat": 3.2}, {"branch": 1, "at": "q = (1/9, 1/7, 1/3)", "equivalent_wavevectors": 8, "frequency_cm-1": 40, "speed_km_per_s": 2.8, "lifetime_ps": 7.3, "percent_of_heat": 3.1}, {"branch": 2, "at": "q = (1/9, 1/7, 0)", "equivalent_wavevectors": 4, "frequency_cm-1": 33, "speed_km_per_s": 2.9, "lifetime_ps": 11, "percent_of_heat": 2.8}, {"branch": 1, "at": "q = (0, 1/7, 0)", "equivalent_wavevectors": 2, "frequency_cm-1": 20, "speed_km_per_s": 2.5, "lifetime_ps": 23, "percent_of_heat": 2.6}, {"branch": 5, "at": "q = (1/9, 1/7, 1/3)", "equivalent_wavevectors": 8, "frequency_cm-1": 80, "speed_km_per_s": 4.7, "lifetime_ps": 2.0, "percent_of_heat": 2.4}, {"branch": 2, "at": "q = (1/9, 0, 1/3)", "equivalent_wavevectors": 4, "frequency_cm-1": 40, "speed_km_per_s": 3.4, "lifetime_ps": 6.6, "percent_of_heat": 2.3}, {"branch": 1, "at": "q = (1/9, 0, 0)", "equivalent_wavevectors": 2, "frequency_cm-1": 22, "speed_km_per_s": 2.7, "lifetime_ps": 20, "percent_of_heat": 2.3}], "heat_capacity_weighted_anharmonic_linewidth_percent_of_frequency": 6.7, "cubic_forces_at_classical_thermal_displacements_percent_of_harmonic": 26, "four_phonon_percent_of_heat_carrying_phonons_scattering": 13, "tunnelling_percent_of_conductivity": 36}, "structure": {"cell": {"a": 4.717, "b": 5.383, "c": 12.34}, "sites": [["Mg", "4a", 0.2357, 0.1556, 0.1107], ["Ga", "4a", 0.2381, 0.8481, 0.8912], ["F", "4a", 0.059, 0.8383, 0.0466], ["F", "4a", 0.0705, 0.5498, 0.8636], ["F", "4a", 0.0768, 0.5364, 0.6386], ["F", "4a", 0.0969, 0.1158, 0.2575], ["F", "4a", 0.0948, 0.8577, 0.4519]], "relaxed_in": "r²SCAN", "starting_structure": "a guess, made by putting other elements into another crystal's structure, and relaxing or resizing it with learned potentials"}, "ground_state": {"method": "r²SCAN", "program": "dft", "energy_above_hull_meV_per_atom": 37, "magnetic_order": "none"}, "notes_on_the_results": {"notes": ["The conductivity would be 10% higher without four-phonon scattering, and unchanged in the relaxation-time approximation.", "Our own correction for the longest sound waves, which phono3py's mesh samples poorly, gives 11% of the conductivity.", "The grains' walls are taken to scatter every phonon. The conductivity in grains includes 0.82 W/(m K) of tunnelling, which was calculated again with the walls' scattering added to the modes' widths. The values by axis within one grain include tunnelling.", "Tunnelling isn't calculated again for the mean values without four-phonon scattering and with one isotope of each element, but is held at 0.82 W/(m K).", "By the fitted force constants, the lowest optical mode at Γ is 39 cm⁻¹, moving the atoms mostly along b, with 46% of its kinetic energy on F (13% on F3 and 12% on F2), 40% on Ga and 14% on Mg; and the lowest mode of the waves that double the cell, at q = (0, 0, 1/2), is 26 cm⁻¹, moving the atoms mostly along b, with 49% of its kinetic energy on F (11% on F3 and 11% on F2), 38% on Ga and 13% on Mg. Under 40 cm⁻¹ the fit can be off by tens of cm⁻¹, and can hide a weak instability. A mode can be low because its atoms are heavy, so these shares needn't show which atom is held most loosely.", "At 600 K its phonons are strongly damped. Heat then also shifts their frequencies, which is left out, and can change the value by a third or more.", "A separate calculation of its harmonic spectrum, by frozen waves, found no imaginary mode at its own wavevectors."]}, "run_times": {"this_property": ["Drawing of randomly displaced supercells: 3 s on 4 vCPUs (Intel Xeon).", "r²SCAN single point, 72 runs: from 6 s (84 atoms, 4 k-points) to 41 s (140 atoms, 2×2×2 k-mesh) on 16 vCPUs, summing to 20 min.", "r²SCAN single point, 2 runs (84 atoms, 3 k-points): 33 to 38 s each on 4 vCPUs (Intel Xeon).", "r²SCAN DFPT permittivity and Born charges with their ground state (28 atoms, 32 k-points, further k-points of its own for the field's response): 29 s on 16 vCPUs (Intel Xeon).", "phono3py and FourPhonon, phonon Boltzmann transport with three-phonon scattering and randomly sampled four-phonon processes, after a fit of force constants to given forces (28 atoms, 189 three-phonon q-points): 9.1 min on 16 vCPUs (AMD EPYC).", "Together these used 8.0 vCPU-hours."]}}